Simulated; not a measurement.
{"formula": "YRh3P", "space_group": "I4mm", "property": "Bader charges", "method": {"name": "r²SCAN, with Bader's analysis of the density", "program": "our DFT code", "known_error": "In our tests on over 100 crystals, our DFT code's and VASP's mean charges of an element differed by 0.01 e in the median, and by about 0.3 e at most, in perchlorates, where our DFT code's match a calculation with all the electrons."}, "notes": ["Sites are numbered by element in the order of the structure's list, and are given only where an element's atoms differ by 0.05 e or more.", "A Bader charge is not an oxidation state: in a salt it's usually smaller, and in an alloy it also counts how the atoms share the space.", "Our own script averages the atoms' charges, and gives any maximum of the density on a bond between two like atoms of a non-metal or metalloid to those atoms.", "Electrons between the atoms, as in an electride, count as an atom's unless the density has a maximum there."], "values": {"mean_charges_e": {"Y": 1.82, "Rh": -0.56, "P": -0.15}, "charges_of_unlike_sites_e": {"Rh1": -0.83, "Rh2": -0.42}, "mean_basin_volumes_Å3": {"Y": 14.2, "Rh": 17.9, "P": 13.7}}, "structure": {"cell": {"a": 3.968, "c": 10.38}, "sites": [["Y", "2a", 0, 0, 0], ["Rh", "2a", 0, 0, 0.4207], ["Rh", "4b", 0, 0.5, 0.2437], ["P", "2a", 0, 0, 0.6319]], "relaxed_in": "r²SCAN", "starting_structure": "a calculated one from the Alexandria database"}, "ground_state": {"method": "r²SCAN", "program": "our DFT code", "energy_above_hull_meV_per_atom": 15, "magnetic_order": "none"}, "run_times": {"this_property": ["Our DFT code, r²SCAN single point with Bader charges (5 atoms, 1,125 k-points): 17 s on 4 vCPUs (AMD EPYC)."]}}